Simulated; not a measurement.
{"formula": "La2MgPd3Ge4", "space_group": "P-4m2", "property": "Bader charges", "method": {"name": "r²SCAN, with Bader's analysis of the density", "program": "our DFT code", "known_error": "In our tests on over 100 crystals, our DFT code's and VASP's mean charges of an element differed by 0.01 e in the median, and by about 0.3 e at most, in perchlorates, where our DFT code's match a calculation with all the electrons."}, "notes": ["Sites are numbered by element in the order of the structure's list, and are given only where an element's atoms differ by 0.05 e or more.", "A Bader charge is not an oxidation state: in a salt it's usually smaller, and in an alloy it also counts how the atoms share the space.", "Our own script averages the atoms' charges, and gives any maximum of the density on a bond between two like atoms of a non-metal or metalloid to those atoms.", "Electrons between the atoms, as in an electride, count as an atom's unless the density has a maximum there."], "values": {"mean_charges_e": {"La": 1.58, "Mg": 1.55, "Pd": -0.87, "Ge": -0.52}, "charges_of_unlike_sites_e": {"Pd1": -0.92, "Pd2": -0.85, "Ge1": -0.01, "Ge2": 0.0, "Ge3": -1.04}, "mean_basin_volumes_Å3": {"La": 22.2, "Mg": 6.3, "Pd": 21.6, "Ge": 21.3}}, "structure": {"cell": {"a": 4.332, "c": 10.688}, "sites": [["La", "2g", 0, 0.5, 0.2592], ["Mg", "1a", 0, 0, 0], ["Pd", "1b", 0.5, 0.5, 0], ["Pd", "2g", 0, 0.5, 0.6212], ["Ge", "1c", 0.5, 0.5, 0.5], ["Ge", "1d", 0, 0, 0.5], ["Ge", "2g", 0, 0.5, 0.855]], "relaxed_in": "r²SCAN", "starting_structure": "a calculated one from the Alexandria database"}, "ground_state": {"method": "r²SCAN", "program": "our DFT code", "energy_above_hull_meV_per_atom": 19, "magnetic_order": "none"}, "run_times": {"this_property": ["Our DFT code, r²SCAN single point with Bader charges (10 atoms, 432 k-points): 42 s on 4 vCPUs (AMD EPYC)."]}}